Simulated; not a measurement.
{"formula": "NaLiB2N2H10", "space_group": "P-1", "property": "large polarons", "method": {"name": "r²SCAN, by Fröhlich's model and Feynman's solution of it, from the band masses, the Born charges and the vibrations at Γ", "program": "dft", "known_error": "In our tests on six simple semiconductors and halides, the electrons' coupling lay within 20% of the value that follows from measurements in five (listed by Devreese, arXiv:cond-mat/0004497) and was half of it in CuCl (whose measured phonon we took from memory), and holes, edges of d or f bands and compounds of Pb, Bi or Po weren't tested."}, "notes": ["Masses are in electron masses, at the polar phonons' energy from each band edge, and α is the Fröhlich coupling. The model leaves out short-range forces, which can trap a carrier whatever its α.", "Here k is in the reciprocal vectors of the cell that is given.", "The remaining notes are on the crystal's structure and ground state.", "The gap in r²SCAN is typically 20 to 30% too narrow, by our tests."], "caution": "The crystal's structure or ground state is in some doubt; see the notes after the results.", "values": {"electron_frohlich_coupling": 5.01, "electron_polaron_binding_meV": 273, "electron_polaron_mass_m_e": null, "hole_frohlich_coupling": null, "hole_polaron_binding_meV": null, "hole_polaron_mass_m_e": null, "mean_longitudinal_polar_phonon_meV": 51}, "structure": {"cell": {"a": 5.056, "b": 7.147, "c": 8.777, "alpha": 102.55, "beta": 101.36, "gamma": 109.6}, "sites": [["Na", "2i", 0.1476, 0.268, 0.4813], ["Li", "2i", 0.4907, 0.061, 0.8697], ["B", "2i", -0.0366, 0.8717, 0.2478], ["B", "2i", 0.3551, 0.6894, 0.6967], ["N", "2i", 0.1078, 0.7573, 0.1429], ["N", "2i", 0.4883, 0.2214, 0.1163], ["H", "2i", 0.0452, 0.9756, 0.7941], ["H", "2i", -0.0232, 0.6825, 0.0262], ["H", "2i", 0.0974, 0.5725, 0.6704], ["H", "2i", 0.1159, 0.9365, 0.3904], ["H", "2i", 0.1325, 0.6419, 0.1868], ["H", "2i", 0.2677, 0.1704, 0.0979], ["H", "2i", 0.2911, 0.2366, 0.7577], ["H", "2i", 0.3625, 0.8316, 0.6373], ["H", "2i", 0.4738, 0.5898, 0.6231], ["H", "2i", 0.5394, 0.341, 0.0678]], "relaxed_in": "r²SCAN", "starting_structure": "a calculated one from the Open Quantum Materials Database"}, "ground_state": {"method": "r²SCAN", "program": "dft", "energy_above_hull_meV_per_atom": 34, "magnetic_order": "none"}, "notes_on_the_results": {"notes": ["ε∞ is 2.37 and ε₀ is 4.59, and 1/ε∞ − 1/ε₀, as a mean over directions, is 0.203. The longitudinal polar modes that screen most lie between 25 and 150 meV. One mean stands for them only roughly.", "Electrons, at the zone-boundary point k = (0, 0, 0.5): the conductivity mass is 1.6, and α uses ⟨√m⟩² = 1.9. Summed over the polar modes, α is 5.01, and with a mean phonon of 50 meV the length √(ħ/2mω) is 6.2 Å. The polaron is bound by 273 meV, and its mass is 7.7. With the band's anisotropy, the coupling adds to the polaron's mass, to first order, as α = 6.00 would in a round band. By direction and band, the masses run from about 0.79 to 5.7 or more, so one mass stands for them only roughly. The polaron's mass counts as no value, since at so strong a coupling it rises steeply with any error in α, and the carrier may trap itself.", "Holes, at the zone-boundary point k = (0.5, 0, −0.5): the conductivity mass is 4.3, and α uses ⟨√m⟩² = 6.1. Summed over the polar modes, α is 8.90, and with a mean phonon of 50 meV the length √(ħ/2mω) is 3.5 Å. The polaron is bound by 568 meV, and its mass is 770. With the band's anisotropy, the coupling adds to the polaron's mass, to first order, as α = 14.90 would in a round band. By direction and band, the masses run from about 1.0 to 65 or more, so one mass stands for them only roughly. The polaron's binding and mass are unsure, since so strongly coupled a carrier may well trap itself and hop, which a large polaron's model doesn't describe. Many carriers would lie further from the edge than the band was followed, so the conductivity mass and the polaron's mass are rough. None of these numbers for the holes counts as a value, since in some directions their band turns back short of the energy at which its mass is fitted, so that the fitted masses jump from one direction to the next, and since in r²SCAN another valley at a point near k = (0.46, 0.18, −0.21), or a flat stretch of the band, lies within 0.05 eV of their edge, and the model leaves that out.", "Each band within 0.12 eV of an edge is calculated out to 0.4 Å⁻¹ from it, and interpolated smoothly between the calculated directions. The conductivity mass is from the carriers' mean squared speed in those bands, by Boltzmann's weights. Their kT is set to two fifths of the phonons' energy, so that a parabolic band's current would be carried at that energy.", "For the coupling and the range of masses, a band is taken as a parabola in each direction, which understates α and the polaron's mass where it flattens further out. Where it doesn't reach the phonons' energy, the parabola is fitted where it comes nearest to that, and is rough. In the coupling, a split-off band counts by its Boltzmann factor at 300 K, or is left out if it's over 0.04 eV away and flat in some direction. A polaron's mass is the conductivity mass times the factor that Feynman's whole solution gives for the ellipsoid that best fits its band.", "The remaining notes are on the crystal's structure and ground state.", "Learned potentials relaxed some other structures of this formula and put them higher, and DFT didn't calculate them, so one may still be lower."]}, "run_times": {"this_property": ["r²SCAN DFPT Γ-point phonons, permittivity and Born charges with their ground state (32 atoms, 48 k-points, further k-points of its own for the field's response): 49 s on 16 vCPUs (AMD EPYC).", "r²SCAN single point with band energies, 5 runs (32 atoms, 48 k-points): from 4 s (bands at 1 k-point) to 12 s (bands at 189 k-points) on 16 vCPUs (AMD EPYC), summing to 39 s.", "Together these used 23 vCPU-minutes."]}}